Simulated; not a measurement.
{"formula": "CuC2N3", "space_group": "Cmcm", "property": "point defect", "of": {"defect": "interstitial H"}, "method": {"name": "HSE06 supercell at one k-point, with the atoms held where r²SCAN+rVV10 left them after a search in PBEsol, and corrected for its size", "program": "VASP 6.6.1, with our DFT code for the band gap and the permittivities, and pydefect 0.10.1 for the correction", "known_error": "Hydrogen's levels were 0.09 eV from measured ones on average in eight semiconductors, though in wide gaps it came out deep where a shallow state is also seen."}, "notes": ["Charges from +1 to −1 were calculated, in a supercell of 108 atoms whose images lie 10.1 Å apart. There, at one mean-value k-point, away from Γ, VASP relaxed 13 defect structures with PBEsol, and then, with r²SCAN+rVV10, the best at each charge that the defect held. A relaxation stops, often at its first step in the second functional, once it is predicted to gain under 4 meV more in the first or 8 meV in the second, and that gain is counted. One that runs out of steps may have up to 50 meV left. The size correction (after Kumagai and Oba) uses a static permittivity of 4.1 to 8.4 by axis.", "Only its likeliest places were calculated, so a lower one may have been missed. Only the nearest neighbours are listed, so longer bonds may be left out.", "The remaining notes are on the crystal's structure and ground state.", "The gap in r²SCAN+rVV10 is typically 20 to 30% too narrow, by our tests."], "caution": "Some of these results are doubtful; see the notes after them.", "values": {"host_band_gap_eV": 3.4, "stable_charges": [1, 0, -1], "transition_levels": [{"charges": "+1/0", "above_valence_band_eV": 1.28, "below_conduction_band_eV": 2.12}, {"charges": "0/-1", "above_valence_band_eV": 1.8, "below_conduction_band_eV": 1.6}]}, "structure": {"cell": {"a": 3.37, "b": 5.791, "c": 15.611}, "sites": [["Cu", "4a", 0, 0, 0], ["C", "8f", 0, 0.1842, 0.1767], ["N", "4c", 0, 0.2846, 0.25], ["N", "8f", 0, 0.1197, 0.1059]], "relaxed_in": "r²SCAN+rVV10", "starting_structure": "a calculated one from the Materials Cloud three-dimensional crystals database, as copied in the data set Massive Atomic Diversity"}, "ground_state": {"method": "r²SCAN+rVV10", "program": "our DFT code", "energy_above_hull_meV_per_atom": 346, "magnetic_order": "none"}, "notes_on_the_results": {"notes": ["VASP then ran HSE06 on three of the defect's structures and on the perfect cell, with the atoms held. Those are the states that were stable in r²SCAN or might become so, and the hybrid hasn't tested any other charge. The valence-band top is the perfect cell's highest level, moved by r²SCAN's step from its k-point to the true top, and the gap of 3.4 eV is HSE06's by our DFT code.", "As the Fermi level rises through the gap, the defect's charge goes from +1 to 0, then −1. (+1/0) lies 1.28 eV above the valence-band top and 2.12 eV below the conduction-band bottom. (0/−1) lies 1.80 eV above the valence-band top and 1.60 eV below the conduction-band bottom.", "Counting from the valence-band top, the study from r²SCAN+rVV10's energies, in the same gap, has (+1/0) at 0.98 eV; (0/−1) at 1.86 eV.", "At a charge of +1, it has 1 N at 1.06 Å, and one Cu atom has moved 1.0 Å off its site. At a charge of 0, with one unpaired electron and 64% of the atoms' spin on one Cu and one N, it has 1 C at 1.10 Å, and one N atom has moved 0.8 Å away from it. At a charge of −1, it has 1 C at 1.09 Å, and 2 N atoms have moved 0.6 to 0.8 Å off their sites.", "At a charge of 0, HSE06 leaves a force of 1.0 eV/Å, net of any in the perfect cell, on an atom, so that state might gain up to some tenths of an eV by relaxing.", "HSE06 often makes so wide a gap too narrow, by a few tenths of an eV or, in the widest, by over 2 eV, so levels may lie further from one edge or both than is given, and one just inside the true gap may be missed."]}, "run_times": {"this_property": ["Our DFT code, r²SCAN single point, 2 runs (12 atoms): 7 s (288 k-points) and 9 s (60 k-points) on 4 vCPUs.", "Our DFT code, r²SCAN single point with band energies, 3 runs (12 atoms): from 5 s (60 k-points, bands at 12 k-points) to 13 s (60 k-points, bands at 106 k-points) on 4 vCPUs (Intel Xeon 6975P-C), summing to 28 s.", "Our DFT code, HSE06 single point with band energies (12 atoms, 60 k-points, bands at 2 k-points): 10 min on 16 vCPUs (AMD EPYC).", "Our DFT code, r²SCAN DFPT Γ-point phonons, permittivity and Born charges with their ground state (12 atoms, 128 k-points, further k-points of its own for the field's response): 2.3 min on 4 vCPUs (Intel Xeon Platinum 8488C).", "pydefect, finite-size charge corrections, 15 runs: 2 to 7 s each on 4 vCPUs (Intel Xeon), summing to 53 s.", "Its runs, timed or not, include those on the perfect crystal, and the semilocal search for the defect's structures."]}}